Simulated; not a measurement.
{"property": "segregation of a dopant, solute or vacancy to a planar fault", "host": "Re", "host_structure": "hcp", "fault": "I2 stacking fault on (0 0 0 1)", "guest": "Mg on a site of Re", "series": ["Guests on sites of Re at the I2 stacking fault on (0 0 0 1) in hcp Re"], "definition": "A segregation energy is that of the cell with the guest at a site, less that with it at the reference, 12.3 Å from the fault's middle. A negative one means that the fault binds the guest.", "method": "r²SCAN, with plane waves and PAW, in a fixed periodic cell of 144 sites, in which the faults lie 27 Å apart and the guest 9.6 Å from its images. The learned potential PET-MAD, which knows no charge, relaxed 15 starts, with the guest or its neighbours pushed off each site. r²SCAN relaxed every atom, from each ideal site, keeping each start's symmetry. The plane waves faded out smoothly about a cutoff of 420 eV, with Gaussian smearing of 0.2 eV, and energies are taken to zero width. It was relaxed on 4×4×1 k-points, and its energy is on 7×7×2. The DFT code's search for lower electronic states ran on each final structure, on the coarser mesh, and included magnetic ones. PBEsol and RPBE repeated the main sites as single points on r²SCAN's structures, at 330 and 330 eV. The structures were scaled by 0.997 for PBEsol and 1.009 for RPBE, which brings the pure host to that functional's own volume. There is no spin–orbit coupling, and no vibration or temperature. Neighbours are listed out to 3.34 Å, or to 1.22 times the nearest one's distance if that is more.", "known_errors": "No segregation energy has been checked directly. The changes that they imply in an intrinsic fault's energy missed their check against four measured alloys of Cu and Ag, with 5 to 10% of solute: all fell, as measured, but the median error was 75% (8 mJ/m²), and the three of Cu fell too far. Wider or longer cells, or denser k-meshes, moved the energies of ten substitutional solutes in nonmagnetic elemental metals by 0.005 eV (5%) on average, and at most by 0.02. Larger cells weren't tried in compounds. A search with three times the starts and no symmetry changed one of 13 cases drawn at random, none of them an interstitial, by over 0.01 eV. That was Ni in TiN, by 0.06, which can leave its site in several directions. A metal's expansion is an estimate, corrected by the finer mesh's stress and a guessed stiffness, and can differ by 0.05 Å from its relaxed structure's.", "segregation_energy_on_the_site_nearest_the_fault's_middle_eV": {"r2SCAN": -0.239, "PBEsol": -0.165, "RPBE": -0.199}, "agreement": "The methods agree on the sign. They span 0.074, or 37% of their mean size.", "sites": [{"height_ang": -1.11, "segregation_energy_eV": {"r2SCAN": -0.239, "PBEsol": -0.165, "RPBE": -0.199}, "r2SCAN": {"without_the_guest": {"stacking": "cubic", "neighbours_ang": "3 Re at 2.731, 9 Re at 2.759", "bader_charge_e": -0.03}, "neighbours_ang": "3 Re at 2.793, 6 Re at 2.826, 3 Re at 2.830", "move_off_the_site_ang": 0.06, "bader_charge_e": 1.6, "segregation_on_the_coarser_mesh_eV": -0.218}}, {"height_ang": -3.36, "segregation_energy_eV": {"r2SCAN": -0.169, "PBEsol": -0.127, "RPBE": -0.144}, "r2SCAN": {"without_the_guest": {"stacking": "hexagonal", "neighbours_ang": "3 Re at 2.728, 9 Re at 2.759", "bader_charge_e": 0.03}, "neighbours_ang": "3 Re at 2.779, 6 Re at 2.800, 3 Re at 2.815", "move_off_the_site_ang": 0.08, "bader_charge_e": 1.59, "segregation_on_the_coarser_mesh_eV": -0.135}}, {"height_ang": -5.58, "segregation_energy_eV": {"r2SCAN": 0.045}, "r2SCAN": {"without_the_guest": {"stacking": "hexagonal", "neighbours_ang": "3 Re at 2.728, 3 Re at 2.749, 6 Re at 2.759", "bader_charge_e": 0.0}, "neighbours_ang": "4 Re at 2.773, 2 Re at 2.779, 6 Re at 2.797", "move_off_the_site_ang": 0.01, "bader_charge_e": 1.59, "segregation_on_the_coarser_mesh_eV": 0.068}}, {"height_ang": -10.04, "segregation_energy_eV": {"r2SCAN": 0.021}, "r2SCAN": {"without_the_guest": {"stacking": "hexagonal", "neighbours_ang": "3 Re at 2.735, 3 Re at 2.747, 6 Re at 2.759", "bader_charge_e": 0.0}, "neighbours_ang": "4 Re at 2.774, 2 Re at 2.779, 6 Re at 2.794", "move_off_the_site_ang": 0.01, "bader_charge_e": 1.58, "segregation_on_the_coarser_mesh_eV": 0.032}}, {"height_ang": -12.28, "role": "the reference", "stands_at_eV": 0.0, "r2SCAN": {"without_the_guest": {"stacking": "hexagonal", "neighbours_ang": "3 Re at 2.735, 3 Re at 2.747, 6 Re at 2.759", "bader_charge_e": 0.0}, "neighbours_ang": "3 Re at 2.774, 3 Re at 2.779, 6 Re at 2.793", "move_off_the_site_ang": 0.02, "bader_charge_e": 1.59}}], "change_in_the_fault's_energy_for_each_percent_of_those_sites_mJ_per_m2": {"about": "It's an estimate for dilute guests spread at random, with no segregation. One part sums the energies on the 6 atomic planes of Re nearest the fault, and is uncertain by about 3.1, from the reference alone. The other is from the clean fault's energies in the DFT code under biaxial strains of ±2%, as each per cent changes the lattice by +0.035%, taken as alike along all axes.", "r2SCAN": -17.8, "its_parts": {"from_the_sites": -17.7, "from_the_lattice": -0.1}}, "relaxation_volume_at_the_reference_from_the_cell's_pressure_r2SCAN_ang3": 1.5, "clean_fault_r2SCAN": {"energy_mJ_per_m2": 201, "expansion_along_the_normal_ang": 0.01, "volume_for_each_site_ang3": 14.71}, "perfect_crystal_r2SCAN": {"space_group": "P6_3/mmc (194)", "unstrained_cell_to_which_the_indices_refer": {"a_ang": 2.759, "b_ang": 2.759, "c_ang": 4.461, "alpha": 90.0, "beta": 90.0, "gamma": 120.0}, "bulk_modulus_at_fixed_shape_and_sites_GPa": 387}, "structures_r2SCAN": {"about": "The atoms are those nearest the guest, in Å from it, with z along the fault's normal.", "cell_ang": [[8.276, -4.778, 0.0], [0.0, 9.557, 0.0], [-1.379, -0.796, 26.776]], "at_a_height_of_-1.11_ang": ["Mg 0.000 0.000 0.000", "Re -0.002 -1.653 2.250", "Re -1.433 0.825 2.250", "Re 1.431 0.826 2.254", "Re 1.405 -2.448 -0.087", "Re -1.417 2.441 -0.087", "Re 1.414 2.444 -0.090", "Re 2.823 0.003 -0.090", "Re -1.412 -2.448 -0.088", "Re -2.826 0.002 -0.088", "Re -1.369 -0.791 -2.345", "Re 0.001 1.580 -2.347", "Re 1.369 -0.789 -2.347", "Re 2.711 -1.565 2.129", "Re 0.000 3.130 2.129", "Re -2.712 -1.566 2.128", "Re 0.000 -3.178 -2.299", "Re -2.752 1.589 -2.299", "Re 2.753 1.590 -2.304", "Re -0.003 -0.002 -4.612", "Re -1.380 -0.797 4.410", "Re -0.005 1.587 4.420", "Re 1.372 -0.797 4.420", "Re 4.126 2.382 -0.035", "Re -0.002 -4.770 -0.035", "Re -4.132 2.383 -0.035", "Re 1.379 -4.022 2.173", "Re -2.794 3.205 2.173", "Re -1.383 -4.024 2.172", "Re -4.176 0.815 2.172"], "at_the_reference": ["Mg 0.000 0.000 0.000", "Re 1.378 0.795 2.270", "Re -0.008 -1.599 2.268", "Re -1.389 0.793 2.268", "Re 1.372 0.792 -2.281", "Re -0.008 -1.593 -2.279", "Re -1.383 0.789 -2.279", "Re -1.365 -2.437 -0.015", "Re 1.365 -2.436 -0.015", "Re -2.793 0.036 -0.015", "Re -1.428 2.400 -0.015", "Re 1.430 2.400 -0.014", "Re 2.793 0.038 -0.014", "Re 2.745 -1.593 2.200", "Re -0.007 3.173 2.200", "Re 2.747 -1.593 -2.221", "Re -0.006 3.176 -2.221", "Re -2.761 -1.594 2.206", "Re -2.764 -1.596 -2.227", "Re -0.005 -0.003 4.516", "Re -0.003 -0.002 -4.559", "Re -4.112 -2.374 -0.006", "Re -0.001 4.750 -0.006", "Re 4.113 -2.375 -0.006", "Re 2.764 3.186 -2.246", "Re 4.141 0.800 -2.246", "Re 1.371 -3.997 2.232", "Re -2.776 3.186 2.232", "Re -1.384 -3.998 2.229", "Re -4.154 0.801 2.229"]}, "run_times": ["r²SCAN relaxation of the perfect crystal, in the DFT code (2 atoms): 23 s on 8 vCPUs (AMD EPYC).", "r²SCAN relaxation of a fault, with single points of it and of the perfect crystal, in the DFT code (12 atoms): 305 s on 16 vCPUs (AMD EPYC).", "a search of a guest's sites and forms on the learned potential PET-MAD (144 atoms): 61 s on 16 vCPUs (Intel Xeon).", "r²SCAN runs of the wide cell without a guest, in the DFT code, 2 runs (144 atoms): 332 to 672 s each on 16 vCPUs (AMD EPYC, Intel Xeon Platinum 8488C).", "r²SCAN relaxation and single point of a guest at one site, in the DFT code, 5 runs (144 atoms): 2,944 to 10,450 s each on 16 vCPUs (AMD EPYC, Intel Xeon, Intel Xeon 6975P-C, Intel Xeon Platinum 8259CL).", "PBEsol search for the perfect crystal's volume, in the DFT code (2 atoms): 11 s on 8 vCPUs (AMD EPYC).", "PBEsol single points on r²SCAN's structures, in the DFT code, 3 runs (144 atoms): 1,339 to 1,693 s each on 16 vCPUs (AMD EPYC, AMD EPYC 9755).", "RPBE search for the perfect crystal's volume, in the DFT code (2 atoms): 14 s on 8 vCPUs (AMD EPYC).", "RPBE single points on r²SCAN's structures, in the DFT code, 3 runs (144 atoms): 1,199 to 2,901 s each on 16 vCPUs (AMD EPYC, Intel Xeon, Intel Xeon 6975P-C)."]}